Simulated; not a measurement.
{"step": "SiBr3I* → SiBr2I* + Br*", "face": "TaSi₂(10-12)", "about": "Part of a network of reactions for the thermal atomic layer deposition of TaSi2 on itself. The slab was cut from the crystal at rev-vdW-DF2's lattice (a = 4.800, c = 6.586 Å), and is 7.6 Å thick, with its lowest 52% of atoms held and Si outermost. In rev-vdW-DF2 it had the lowest surface energy of 24 endings of 6 low-index faces that aren't polar, each in its smallest cell, at chemical potentials midway between those of the film's equilibria with its two neighbouring solids. In rev-vdW-DF2's tests of this slab with Cl, CO and an adatom, a finer k-mesh than the energies' moved an energy of adsorption by up to 0.009 eV (0.6%), a wider cell (where the site was the same) by 0.01 eV (0.7%), and more held layers by 0.06 eV (3.8%), where the percentages are of those energies' mean size.", "method": "Plane-wave PAW DFT in our DFT code. rev-vdW-DF2 made the structures and vibrations, from starts that learned potentials proposed, and r²SCAN+rVV10, optB88-vdW and RPBE are single points on those structures. optB88-vdW is close kin to rev-vdW-DF2, so their agreement shows little, and RPBE has no dispersion, so it binds large fragments too weakly. A star marks what is adsorbed. Each fragment is alone in its cell on a clean face, where a film that grows is crowded and rough. Energies are electronic, with no zero-point energy unless they say so. The slab is Ta27Si60, with its lowest 45 atoms held, in a cell of 1.53 nm² by 27.5 Å, with a dipole correction. Its k-mesh is 2×2 shifted for structures and 3×3 shifted for energies, which are extrapolated from a Gaussian smearing of 0.2 eV. Each energy had a search for lower electronic states. rev-vdW-DF2's also tested for a magnet, and the other methods have spin only where it found one. Wavenumbers are with the slab held still, so by the reduced mass the stretch of a bond to one of its atoms is too low, by up to about half where that atom is much the lighter. Reactants and products are each at their lowest found, and apart, from runs that aren't among those timed here. For a metal complex that any cycle doses, a whole silane, H2, O2, O3 and N2O, that is only among the forms in which it lands from the gas. Free molecules and solids were relaxed in rev-vdW-DF2 too, in cells and meshes of their own, and each method has one cutoff for them and the slab. Atoms count as bonded within 1.22 times the sum of their covalent radii plus 0.1 Å, and hollows of different stacking aren't told apart.", "search": "The learned potential PET-MAD began 36 scans and 80 guesses with the bonds half made, and refined the lowest. Another learned potential climbed from 32 copies of the lowest tops. DFT tried 4 of the lowest paths, and a lower one may exist. Moves between sites and conformers are taken to be faster than the step. One calculator jumped between all these structures, which is the likely cause of any warning on its trajectory's energy.", "known_errors": ["Against 15 barriers of small molecules on Ru, Rh, Ir and NiAl, derived from measurements (three are those of functionals that match molecular beams, one of them RPBE), the mean absolute error was 0.41 eV (46% of the mean size) in rev-vdW-DF2, 0.50 (55%) in r²SCAN+rVV10, 0.35 (39%) in optB88-vdW and 0.16 (18%) in RPBE. On average rev-vdW-DF2 put the 7 from the gas 0.56 eV (77%) too low, the 5 splittings on the surface 0.29 eV (31%) too low and the 3 recombinations 0.28 eV (22%) too high. In rev-vdW-DF2, 29 differences between them of over 0.2 eV (0.87 on average) were 58% off, and 86% had the right sign. So rev-vdW-DF2 missed our pass mark (0.2 eV and 25%, with differences under 50% off and 85% right in sign). RPBE met it. Trends between faces are barely tested. No measured case had a halogen, a precursor or a large ligand, or was on Mo or a silicide.", "A random 162 steps were searched again on PET-MAD alone, about three times as hard and from another seed. In rev-vdW-DF2 its top was over 0.1 eV lower (about 14% of a typical barrier) in 24, and that much higher in 11. Only 10 of the lower ones were converged saddles that lead to the products, and those were at most 0.5 eV lower.", "As a test of the program alone, VASP made r²SCAN+rVV10 single points on the same structures for 1099 steps of smaller fragments without spin. Its barriers differed from our DFT code's by a mean 0.004 eV (0.6% of their mean size), and by at most 0.03."], "outcome": "The top is a saddle that was converged on DFT's forces, with a negative curvature along its mode. DFT relaxations from its two sides gave the structures before and after it. Those could stop at 0.05 eV/Å, so either may be a shelf and no true minimum.", "top_above_the_reactants_eV": {"rev-vdW-DF2": 0.38, "r²SCAN+rVV10": 0.48, "optB88-vdW": 0.36, "RPBE": 0.52, "range": "0.16 eV, 37% of their mean size (0.12 eV without RPBE)"}, "top_above_the_free_molecule_eV": {"rev-vdW-DF2": -0.2, "r²SCAN+rVV10": -0.07, "optB88-vdW": -0.28, "RPBE": 0.86, "range": "1.14 eV, 323% of their mean size (0.21 eV without RPBE)", "signs": "differ, but only by RPBE's"}, "reaction_energy_eV": {"rev-vdW-DF2": -1.55, "r²SCAN+rVV10": -1.56, "optB88-vdW": -1.45, "RPBE": -1.04, "range": "0.52 eV, 37% of their mean size (0.11 eV without RPBE)", "signs": "agree"}, "rates": {"about": "By transition-state theory, at kT/h over the highest in free energy of the top and the two sides, with no tunnelling, diffusion or count of equivalent paths. Where two fragments meet, a constant is per site, and is to be multiplied by both coverages. The adsorbate's atoms vibrate harmonically on a rigid slab, with imaginary modes and those under 50 cm⁻¹ raised to that, which understates the entropy of what is loosely bound.", "°C": [200, 300, 400], "forward": {"rev-vdW-DF2_zero_point_change_to_the_top_eV": -0.02, "rev-vdW-DF2_prefactor_over_the_top_at_300_°C_per_s": "2.7e+12", "log10_rate_constant_per_s": {"rev-vdW-DF2": [8.6, 9.3, 9.7], "r²SCAN+rVV10": [7.4, 8.3, 9.0], "optB88-vdW": [8.7, 9.4, 9.8], "RPBE": [7.0, 8.0, 8.7], "range": [1.7, 1.4, 1.1], "range_without_RPBE": [1.3, 1.1, 0.8]}}, "backward": {"rev-vdW-DF2_zero_point_change_to_the_top_eV": 0.0, "rev-vdW-DF2_prefactor_over_the_top_at_300_°C_per_s": "3.3e+12", "log10_rate_constant_per_s": {"rev-vdW-DF2": [-7.9, -4.4, -1.8], "r²SCAN+rVV10": [-9.2, -5.4, -2.7], "optB88-vdW": [-6.8, -3.4, -1.0], "RPBE": [-4.1, -1.2, 0.8], "range": [5.1, 4.2, 3.5], "range_without_RPBE": [2.4, 2.0, 1.7]}}, "from_the_gas": {"about": "Of an ideal gas that is trapped at every collision, and then either leaves or takes this step, on 15 sites a nm².", "collisions_per_site_and_s_at_10_Pa": [4100.0, 3700.0, 3400.0], "log10_chance_per_collision": {"rev-vdW-DF2": [-3.1, -3.2, -3.3], "r²SCAN+rVV10": [-4.4, -4.3, -4.3], "optB88-vdW": [-2.2, -2.5, -2.7], "RPBE": [-14.3, -12.5, -11.2], "range": [12.1, 10.0, 8.5], "range_without_RPBE": [2.2, 1.8, 1.6]}}}, "in_rev-vdW-DF2": {"apart": {"SiBr3I*": "I to 1 Ta", "Br*": "Br to 1 Si and 1 Ta", "SiBr2I*": "Si to 1 Ta; I to 1 Si and 1 Ta"}, "along_the_path": {"before": {"eV_against_the_top_on_the_structures_mesh": -0.21, "parting_Br1–Si2_Å": 2.31, "bonded": "Br to 1 Ta"}, "top": {"eV_against_the_top_on_the_structures_mesh": 0.0, "parting_Br1–Si2_Å": 2.55, "bonded": "Br to 1 Si and 1 Ta"}, "after": {"eV_against_the_top_on_the_structures_mesh": -1.49, "parting_Br1–Si2_Å": 3.67, "bonded": "Br to 1 Si and 1 Ta; Si to 1 Si; I to 1 Ta"}}, "at_the_top": {"bonds_to_the_slab_Å": {"Br1–Ta(s)": [2.71], "Br1–Si(s)": [2.87]}, "own_bonds_Å": {"Br1–Si2": 2.55, "Si2–Br3": 2.26, "Si2–Br4": 2.25, "Si2–I5": 2.5}, "bader_charge_e": -0.39, "bader_charges_e": {"Br1": -0.45, "Si2": 1.65, "Br3": -0.62, "Br4": -0.61, "I5": -0.37}, "work_function_eV": {"clean": 4.94, "with_it": 5.17}, "d_band_centre_of_the_bonded_atoms_when_clean_eV": 0.62, "largest_move_of_a_slab_atom_Å": 0.14, "wavenumbers_cm-1": "48i 9 21 28 39 48 67 72 77 101 139 150 311 368 406", "structure_Å": "Br1 0.00 0.00 1.83; Si2 1.52 1.54 3.17; Br3 3.59 0.66 3.03; Br4 0.72 0.89 5.18; I5 1.57 4.04 3.36; Ta(s) 0.86 -0.30 -0.72; Si(s) -1.48 -1.56 -0.06"}}, "notes": ["SiBr3I* is taken as it lands from the gas, with no full bond from its Si to the slab. A form with one may be much lower, and may be the one in which it lands on another face.", "In RPBE the reactant lies above the free molecule at this structure, so that method's rates here mean little."], "run_times": ["a search for a fragment's poses with the learned potential PET-MAD (92 atoms): 519 s on 16 vCPUs (Intel Xeon).", "a search for a step's saddles with the learned potential PET-MAD (92 atoms): 4,025 s on 16 vCPUs (Intel Xeon).", "rev-vdW-DF2 search for a saddle and its ends in our DFT code, with the learned potential PET-MAD choosing the steps, 2 runs (92 atoms): 1,728 to 3,533 s each on 16 vCPUs (AMD EPYC, Intel Xeon).", "rev-vdW-DF2 relaxation of a slab in our DFT code (87 atoms): 36 s on 16 vCPUs (AMD EPYC).", "rev-vdW-DF2 single point on a slab in our DFT code, with a search for lower electronic states, 3 runs (87 to 92 atoms): 43 to 1,108 s each on 16 vCPUs (AMD EPYC, Intel Xeon).", "r²SCAN+rVV10 single point on a slab in our DFT code, with a search for lower electronic states, 2 runs (87 to 92 atoms): 309 to 444 s each on 16 vCPUs (AMD EPYC, Intel Xeon).", "optB88-vdW single point on a slab in our DFT code, with a search for lower electronic states, 2 runs (87 to 92 atoms): 83 to 106 s each on 16 vCPUs (AMD EPYC).", "RPBE single point on a slab in our DFT code, with a search for lower electronic states, 2 runs (87 to 92 atoms): 67 to 152 s each on 16 vCPUs (AMD EPYC, Intel Xeon).", "searches for saddles and their ends with a learned potential, and not DFT (92 atoms): 33 s on one shared H100.", "rev-vdW-DF2 relaxation of a held top in our DFT code, with the learned potential PET-MAD choosing the steps (92 atoms): 172 s on 16 vCPUs (Intel Xeon).", "rev-vdW-DF2 force constants of an adsorbate by finite differences in our DFT code (92 atoms): 842 s on 16 vCPUs (Intel Xeon)."]}